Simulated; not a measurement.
{"property": "adsorption energy", "adsorbate": "CF4", "adsorbate_name": "carbon tetrafluoride", "adsorbate_formula": "CF4", "surface": "bare Cu(111)", "series": ["Adsorption of the fluoromethanes on bare Cu(111), changing the number of F", "Adsorption of the fluorocarbons on bare Cu(111), changing the carbon frame", "Adsorption of CFx on bare Cu(111), changing the number of F", "Adsorption of compounds of C on bare Cu(111), changing the ligands", "Adsorption of the compounds MF4 on bare Cu(111), changing the central atom M", "Adsorption of CF4 on the close-packed faces of bare metals, changing the metal", "Adsorption of CF4 on the metals, nitrides and oxides that meet in selective deposition, changing the surface"], "definition": "The energy of the slab with one adsorbate, less those of the relaxed clean slab and the free adsorbate, so that a negative one means binding. It has no zero-point, thermal or spin–orbit term.", "method": "Plane-wave PAW DFT, with a dipole correction and Gaussian smearing of 0.2 eV, extrapolated to none. r²SCAN+rVV10 relaxed the slabs at a cutoff of 570 eV with a shifted 2×2 mesh, and their energies are single points with a shifted 4×4 mesh. rev-vdW-DF2 and vdW-DF2 each relaxed the lowest structure and its references again, with no search of its own (so a looser form may be lower in it) and with the slab scaled to its own lattice, at 510 eV (570 for vdW-DF2). The free adsorbate is in a box, at Γ with 0.01 eV of smearing. The DFT code's cutoffs are the middle of a smooth edge, and its single points have its search for lower electronic states. The slab's runs have no spin.", "slab": "The slab was cut from the bulk crystal, with 4 atomic layers. The lowest 2 are held at the bulk's places. Its cell has 64 Cu, and one adsorbate on one side, which is 1.14 per nm².", "search": "The learned potential PET-MAD with D3 and another learned potential proposed poses from 208 starts and 48 further moves. DFT took a few steps in 10 trials, and went on to relax 4. The search was for the whole molecule, and didn't look for its reactions, whose products may lie much lower. Starts were put in contact, so a barrier may lie between the gas and a structure here.", "known_errors": "Against 16 measured energies of NH₃ and small organic molecules on Cu, Ag, Au and Pt, r²SCAN+rVV10 failed our check. It missed them by 0.22 eV on average (31% of their mean), always binding too strongly, and changes between like cases by 0.22 eV (42%). The other methods' errors in the energies were 11% in rev-vdW-DF2, 34% in vdW-DF2 and 55% in RPBE (4 cases). None of those adsorbates had F. Against the RPA on its own structures, on Cu, Ru, Mo and TiN, r²SCAN+rVV10 bound molecules more strongly by 0.42 eV on average (44%, in 38 cases), and atoms and radicals by 0.45 eV (12%, in 17). rev-vdW-DF2 did so by 21% and 13%. In 70 random cases, two searches that were at least as thorough as this one differed by over 0.05 eV in five (by up to 1.2 eV, or about 50%), and in a sixth only one of them found a minimum with the molecule whole. So a lower structure is missed in a few per cent or more. In 25 cases, 1.3 to 2 times the area moved the energy by 0.02 eV on average (1%), and 0.19 at most. On ten metallic faces two more held layers moved CO's and O's energies by 0.06 eV on average (2%), and by 0.13 at most.", "adsorption_energy_eV": {"r²SCAN+rVV10": -0.21, "rev-vdW-DF2": -0.14, "vdW-DF2": -0.16}, "agreement": "The 3 functionals agree on the sign. They span 0.07 eV, or 33% of r²SCAN+rVV10's value.", "in_r²SCAN+rVV10": {"geometry": {"about": "A bond here is a distance within 0.4 Å of the sum of two covalent radii, or 0.3 Å with H.", "binding": "No atom of it is within bonding distance of the surface, and it has no ordinary hydrogen bond.", "pair_that_comes_nearest_to_a_bond_ang": {"adsorbate F to surface Cu": 3.17}, "height_of_its_lowest_F_over_the_outermost_Cu_ang": 3.16, "its_most_changed_bonds_free_and_adsorbed_ang": {"C–F": [[1.324, 1.322], [1.324, 1.326], [1.324, 1.325], [1.324, 1.325]]}, "largest_move_in_the_slab_but_for_H_ang": {"Cu": 0.0}, "shortest_distance_to_its_periodic_images_ang": 7.91}, "parts_of_the_energy_eV": {"straining_the_slab": 0.0, "straining_the_adsorbate": 0.0, "joining_the_two_in_those_shapes": -0.21}, "rVV10's_term_within_the_whole_eV": -0.17, "bader_charges_e": {"net_on_the_adsorbate's_atoms": -0.04}, "dipole_of_the_free_adsorbate_debye": 0.0, "work_function_clean_and_covered_eV": [4.93, 4.78], "d_band_centre_of_the_clean_site_from_the_fermi_level_eV": {"Cu": -2.6}, "vibrations": {"about": "Harmonic and unscaled. The slab is fixed. Modes against the surface are rough, and those under 100 cm⁻¹ aren't listed.", "free_per_cm": [1242, 1238, 1238, 901, 623, 623, 623, 429, 429], "adsorbed_per_cm": [1244, 1216, 1216, 898, 621, 620, 619, 428, 428], "change_of_zero_point_energy_on_adsorption_eV": 0.01}, "structure": {"about": "In Å, from the slab's nearest atom, with z along the outward normal.", "cell_ang": [[10.07, 0.0, 0.0], [-5.035, 8.721, 0.0], [0.0, 0.0, 23.0]], "adsorbate": ["C -1.23 0.70 3.61", "F -1.23 0.70 4.93", "F -0.15 0.09 3.16", "F -2.31 0.07 3.17", "F -1.24 1.95 3.17"], "nearest_atoms_of_the_slab": ["Cu 0.00 0.00 0.00", "Cu -2.52 0.00 0.00", "Cu -1.26 2.18 0.00", "Cu -1.26 -2.18 0.00", "Cu 1.26 2.18 0.00", "Cu -3.78 2.18 0.00", "Cu 2.52 0.00 0.00", "Cu 1.26 -2.18 0.00", "Cu -3.78 -2.18 0.00", "Cu 0.00 4.36 0.00"]}}, "as_the_other_functionals_relaxed_it": {"rev-vdW-DF2": {"lattice_longer_by_percent": 1.3, "distance_from_its_F_to_Cu_ang": 3.43}, "vdW-DF2": {"lattice_longer_by_percent": 5.4, "distance_from_its_F_to_Cu_ang": 3.39}}, "orbital_levels_from_the_vacuum_eV": {"about": "An empty level within 1.2 eV of the vacuum is left out.", "r²SCAN+rVV10": {"free_adsorbate": {"highest_filled": -10.92}}}, "runs_below": "They are those on the slab with its adsorbate, and any that ran out of memory. The references' had like inputs, and are left out with their warnings. The first steps were stopped after six on purpose, which the DFT code can call a failure.", "run_times": ["relaxations with a learned potential, and not DFT (69 atoms): 18 s on one shared H100.", "search for poses with the learned potential PET-MAD-S 1.6.0 and D3 (69 atoms): 954 s on 16 vCPUs (AMD EPYC).", "r²SCAN+rVV10 first steps from several poses in the DFT code, 3 runs (69 atoms): 332 to 823 s each on 8 vCPUs (AMD EPYC).", "r²SCAN+rVV10 relaxation, 4 runs (69 atoms): 64 to 504 s each on 8 vCPUs (AMD EPYC).", "r²SCAN+rVV10 forces at displaced structures, for vibrations, in the DFT code (69 atoms): 1,838 s on 8 vCPUs (AMD EPYC).", "r²SCAN+rVV10 single point (69 atoms): 593 s on 8 vCPUs (AMD EPYC).", "rev-vdW-DF2 relaxation (69 atoms): 362 s on 8 vCPUs (AMD EPYC).", "rev-vdW-DF2 single point (69 atoms): 79 s on 16 vCPUs (AMD EPYC).", "vdW-DF2 relaxation (69 atoms): 151 s on 8 vCPUs (AMD EPYC).", "vdW-DF2 single point (69 atoms): 103 s on 16 vCPUs (Intel Xeon)."]}